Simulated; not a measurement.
{"formula": "Cu8Si", "space_group": "I4/mmm", "property": "Bader charges", "method": {"name": "r²SCAN, with Bader's analysis of the density", "program": "our DFT code", "known_error": "In our tests on over 100 crystals, our DFT code's and VASP's mean charges of an element differed by 0.01 e in the median, and by about 0.3 e at most, in perchlorates, where our DFT code's match a calculation with all the electrons."}, "notes": ["A Bader charge is not an oxidation state: in a salt it's usually smaller, and in an alloy it also counts how the atoms share the space.", "Our own script averages the atoms' charges, and gives any maximum of the density on a bond between two like atoms of a non-metal or metalloid to those atoms.", "Electrons between the atoms, as in an electride, count as an atom's unless the density has a maximum there."], "values": {"mean_charges_e": {"Cu": -0.01, "Si": 0.09}, "mean_basin_volumes_Å3": {"Cu": 11.3, "Si": 13.0}}, "structure": {"cell": {"a": 7.544, "c": 3.642}, "sites": [["Cu", "8h", 0.335, 0.335, 0], ["Cu", "8i", 0.3321, 0, 0], ["Si", "2a", 0, 0, 0]], "relaxed_in": "r²SCAN", "starting_structure": "a calculated one from the Alexandria database"}, "ground_state": {"method": "r²SCAN", "program": "our DFT code", "energy_above_hull_meV_per_atom": 16, "magnetic_order": "none"}, "run_times": {"this_property": ["Our DFT code, r²SCAN single point with Bader charges (9 atoms, 1,029 k-points): 27 s on 4 vCPUs (AMD EPYC)."]}}